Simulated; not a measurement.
{"formula": "Au2In3Ga9", "space_group": "Immm", "property": "orbital make-up of the electronic states", "method": {"name": "r²SCAN, with Löwdin's projections of the states", "program": "our DFT code", "known_error": "In our tests on 61 crystals, our DFT code and VASP agreed within 0.05 eV on a centre and 1 point on a share nine times in ten, but another choice of orbitals often changes a share by 10 to 60% of itself, and typically moves a centre by 0.1 eV, or by 0.3 for an early metal's d and 0.7 for a metal's p."}, "notes": ["Our DFT code projects the states on free atoms' orbitals, made orthogonal by Löwdin's method, and our own script averages over energy, so counts and shares are approximate.", "A shell's centre is the mean energy of the middle 80% of its filled states, over all its element's atoms, and its marks are the means around their 10% and 90% points. Its count includes its share of the bonds, so a formally empty shell has one too.", "Energies are from the Fermi level, and states are counted down to −12 eV, or −17 for In 5s, In 5p, Ga 4s and Ga 4p. A shell may have gaps between its marks, so its centre is a mean and needn't be a level. Weight in a distant band can pull a mark far out, and the centre too.", "Densities of states are of both spins, and are converged to about 5%, except beside narrow peaks and in dips. Those at the Fermi level are averaged over about 0.1 eV, so beside a steep edge they take in its tail.", "The rest of the states lies in shells that aren't named, such as most elements' outer s, or in no orbital, as between the atoms. Most metals' empty p shells aren't projected on, so their neighbours' counts and shares take in part of that weight.", "These states are calculated without spin–orbit coupling, which would split Au 5d and In 5p."], "structure": {"cell": {"a": 4.293, "b": 10.757, "c": 12.068}, "sites": [["Au", "4g", 0, 0.2752, 0], ["In", "2b", 0, 0.5, 0.5], ["In", "4j", 0.5, 0, 0.3254], ["Ga", "2c", 0.5, 0.5, 0], ["Ga", "8l", 0, 0.1203, 0.1706], ["Ga", "8l", 0, 0.2182, 0.3666]], "relaxed_in": "r²SCAN", "starting_structure": "a calculated one from the Alexandria database"}, "values": {"filled_shells": {"Au 5d": {"electrons_per_atom": 9.5, "centre_eV": -5.37, "lower_mark_eV": -6.6, "upper_mark_eV": -3.6}, "In 5s": {"electrons_per_atom": 1.3, "centre_eV": -4.09, "lower_mark_eV": -8.3, "upper_mark_eV": -0.9}, "In 5p": {"electrons_per_atom": 1.4, "centre_eV": -4.29, "lower_mark_eV": -9.4, "upper_mark_eV": -0.7}, "Ga 4s": {"electrons_per_atom": 1.2, "centre_eV": -5.99, "lower_mark_eV": -9.9, "upper_mark_eV": -1.5}, "Ga 4p": {"electrons_per_atom": 2.0, "centre_eV": -3.98, "lower_mark_eV": -8.6, "upper_mark_eV": -0.7}}, "states_at_the_fermi_level_per_eV_per_atom": 0.34, "mean_states_per_eV_per_atom_in_ranges_from_the_fermi_level": {"−1.5 to 0 eV": 0.37, "−0.3 to 0 eV": 0.34, "0 to 0.3 eV": 0.32, "0 to 1.5 eV": 0.34}, "shares_at_the_fermi_level_percent": {"Ga 4p": 52, "Ga 4s": 15, "In 5p": 14, "In 5s": 10, "Au 5d": 4, "the rest": 5}, "states_at_the_fermi_level_per_eV_per_atom_of_its_element": {"Au 5d": 0.095, "In 5s": 0.16, "In 5p": 0.23, "Ga 4s": 0.079, "Ga 4p": 0.28}}, "ground_state": {"method": "r²SCAN", "program": "our DFT code", "energy_above_hull_meV_per_atom": 120, "magnetic_order": "none"}, "notes_on_the_results": {"notes": ["Within 1.5 eV of the Fermi level the density of states, per eV and atom and averaged over about 0.1 eV, is highest (0.43) at −1.15 eV. Within 1.5 eV of the Fermi level it is lowest (0.32) at +0.20 eV."]}, "run_times": {"this_property": ["Our DFT code, r²SCAN single point with density of states (14 atoms, 9×9×9 k-mesh, 17×17×17 k-mesh for the density of states): 3.4 min on 16 vCPUs (Intel Xeon)."]}}